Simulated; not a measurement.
{"material": "Ce(001) on YF₃(010) (β-YF₃ structure)", "family": "metal films on oxides and halides", "design": {"metal": "Ce(001)", "substrate": "YF3(010)"}, "interface": "Ce(001) on YF₃(010) (β-YF₃ structure)", "metal_structure": "fcc", "model": "A clean film on a clean face, at 0 K. It is strained to a common cell with at least six of its atoms to a layer, and never to a smaller one or a multiple of that, even where the two lattices match, so it usually meets the face at many different sites. The work of adhesion is the work to part them, or twice the metal's surface energy if that is less. The contact angle follows from it by the Young–Dupré equation.", "method": "r²SCAN+rVV10 with PAW at 450 eV, in the DFT code. The learned potential PET-MAD searched for the face's reconstruction and the film's placing, and DFT relaxed the lowest that it found, with the ceramic's lower half held and the film's outer layers rigid. There is no dipole correction. Each material's crystal and surface energy, and an insulator's band edges, were calculated once beforehand, and aren't among this design's timed runs.", "check_against_measurements": {"summary": "The work of adhesion was compared with published wetting, mostly read at second hand (Harding 1970, Ogino 1973, Li 1992, Gladkikh 2015, and others). Nearly all is of liquid drops, whose works were divided by 0.78, the median ratio of the liquids' measured tensions to the calculated surface energies. On 46 pairs, changes were 0.73 J/m² off, against 0.84 for predicting none, but changes of substrate alone were no better than predicting none, and Fe, Co and Ni on silica came out about 1 J/m² too low. So the least change is supported only for a change of metal. A single contact angle, fitted to all pairs, does better, at 0.60. Pairs that reacted in the laboratory were left out, though some are allowed here, such as Ti on MgO. The angle was not scored, and the height and the barrier are unchecked. Three pairs that were found later, on Y₂O₃ and BaTiO₃, were missed by 0.4 to 0.6 J/m², and leave those figures nearly as they are. Only 16 of the listed crystals were compared, so the rest are unchecked, as are films of Sb, Bi and compounds.", "properties": {"work of adhesion": {"bar": "missed, with an error in a change of 0.73 J/m² where at most 0.45 was allowed, and 73% of signs right where 80% were needed", "least_change_taken_as_resolved": "0.8 J/m²"}}, "failed": {"a work of adhesion's change between two substrates": "an error in a change of 0.68 J/m², against a bar of 0.45 and 0.60 for predicting no change"}}, "caution": "Some of these results are doubtful; see the notes after them.", "work_of_adhesion_J_per_m2": 0.6, "work_to_part_J_per_m2": 0.6, "work_to_part_before_sides_relax_J_per_m2": 0.96, "work_to_part_by_PET_MAD_J_per_m2": 0.85, "given_back_as_sides_relax_J_per_m2": {"film": 0.26, "ceramic": 0.1}, "contact_angle_degrees": 126, "metal_surface_energy_J_per_m2": 1.46, "ceramic_surface_energy_mean_of_both_faces_J_per_m2": 0.81, "first_layer_above_highest_ceramic_atom_angstrom": 2.09, "first_layer_to_nearest_ceramic_atom": {"Ce–F": {"least_angstrom": 2.48, "mean_angstrom": 2.62, "film_atoms": 8, "film_atoms_near_the_least": 6, "near_means_within_angstrom": 0.35}, "Ce–Y": {"least_angstrom": 3.71, "mean_angstrom": 3.91, "film_atoms": 8, "film_atoms_near_the_least": 6, "near_means_within_angstrom": 0.35}}, "in_the_top_angstrom_of_a_cell_of_the_bare_face": "2 F", "area_angstrom2": 83.0, "film_principal_strains": [-0.0022, -0.026], "angle_as_laid_between_film_shortest_in_plane_bond_and_face_shortest_repeat_degrees": 0.0, "k_mesh": [4, 2, 1], "electron_barrier_with_HSE06_edges_eV": 2.51, "ceramic_HSE06_gap_on_its_mesh_eV": 10.32, "barrier_range_over_the_middle_atoms_eV": 0.07, "barrier_definition": "The bulk's HSE06 conduction edge, lined up on the electrostatic potential at the slab's middle atoms, less the slab's r²SCAN+rVV10 Fermi level. The range is the span of those atoms' line-ups. That span is between single sites of a thin, relaxed slab, and isn't the mean's error. In 173 test designs the innermost atoms alone moved the mean by at most about 0.25 eV.", "bulk_HSE06_and_r2SCAN_edges_seconds_on_16_CPUs": 31, "crystals": ["YF₃ is indexed in Pnma, with a = 6.364 Å, b = 6.838 Å, c = 4.347 Å, as DFT relaxed it. It started from the Crystallography Open Database's entry 4124705, which PET-MAD relaxed first."], "structure_relaxed_by_PET_MAD": {"cell_angstrom": [[0.0, 6.364, 0.0], [-13.041, 0.0, 0.0], [0.0, 0.0, 33.121]], "elements": ["F", "F", "F", "F", "F", "F", "Y", "Y", "Y", "Y", "Y", "Y", "F", "F", "F", "F", "F", "F", "F", "F", "F", "F", "F", "F", "F", "F", "F", "F", "F", "F", "Y", "Y", "Y", "Y", "Y", "Y", "F", "F", "F", "F", "F", "F", "F", "F", "F", "F", "F", "F", "F", "F", "F", "F", "F", "F", "Y", "Y", "Y", "Y", "Y", "Y", "F", "F", "F", "F", "F", "F", "F", "F", "F", "F", "F", "F", "F", "F", "F", "F", "F", "F", "Y", "Y", "Y", "Y", "Y", "Y", "F", "F", "F", "F", "F", "F", "F", "F", "F", "F", "F", "F", "Ce", "Ce", "Ce", "Ce", "Ce", "Ce", "Ce", "Ce", "Ce", "Ce", "Ce", "Ce", "Ce", "Ce", "Ce", "Ce", "Ce", "Ce", "Ce", "Ce", "Ce", "Ce", "Ce", "Ce", "Ce", "Ce", "Ce", "Ce", "Ce", "Ce", "Ce", "Ce"], "positions_angstrom": [[-4.954, 1.011, 5.5], [-0.607, 1.011, 5.5], [-9.301, 1.011, 5.5], [-5.917, 4.194, 5.5], [-1.57, 4.194, 5.5], [-10.264, 4.194, 5.5], [-4.697, 5.563, 6.757], [-0.35, 5.563, 6.757], [-9.043, 5.563, 6.757], [-6.174, 2.38, 6.757], [-1.827, 2.38, 6.757], [-10.521, 2.38, 6.757], [-8.242, 3.318, 6.714], [-3.895, 3.318, 6.714], [-12.589, 3.318, 6.714], [-6.976, 0.136, 6.714], [-2.629, 0.136, 6.714], [-11.323, 0.136, 6.714], [-5.964, 4.236, 8.074], [-1.617, 4.236, 8.074], [-10.311, 4.236, 8.074], [-4.906, 1.054, 8.074], [-0.559, 1.054, 8.074], [-9.253, 1.054, 8.074], [-7.05, 2.139, 8.891], [-2.703, 2.139, 8.891], [-11.397, 2.139, 8.891], [-8.167, 5.321, 8.892], [-3.82, 5.321, 8.892], [-12.514, 5.321, 8.892], [-8.412, 0.831, 10.19], [-4.065, 0.831, 10.19], [-12.759, 0.831, 10.19], [-6.803, 4.013, 10.19], [-2.457, 4.013, 10.19], [-11.15, 4.013, 10.19], [-4.725, 3.042, 10.198], [-0.378, 3.042, 10.198], [-9.072, 3.042, 10.198], [-6.144, 6.225, 10.198], [-1.797, 6.225, 10.198], [-10.491, 6.225, 10.198], [-8.18, 5.308, 11.468], [-3.833, 5.308, 11.468], [-12.527, 5.308, 11.468], [-7.034, 2.126, 11.468], [-2.687, 2.126, 11.468], [-11.381, 2.126, 11.468], [-4.842, 1.038, 12.398], [-0.492, 1.044, 12.425], [-9.198, 1.047, 12.404], [-6.014, 4.223, 12.395], [-1.68, 4.229, 12.426], [-10.376, 4.222, 12.411], [-4.589, 5.49, 13.596], [-0.254, 5.499, 13.631], [-8.957, 5.498, 13.598], [-6.265, 2.31, 13.587], [-1.915, 2.32, 13.628], [-10.626, 2.316, 13.612], [-8.319, 3.296, 13.679], [-3.972, 3.278, 13.686], [-12.678, 3.29, 13.696], [-6.892, 0.105, 13.675], [-2.54, 0.111, 13.696], [-11.236, 0.098, 13.698], [-5.979, 4.206, 14.954], [-1.628, 4.202, 15.016], [-10.332, 4.187, 14.996], [-4.873, 1.012, 14.962], [-0.54, 1.01, 15.01], [-9.234, 1.041, 14.966], [-7.023, 2.104, 15.811], [-2.699, 2.134, 15.887], [-11.41, 2.106, 15.854], [-8.173, 5.311, 15.808], [-3.826, 5.268, 15.838], [-12.507, 5.286, 15.901], [-8.412, 0.833, 17.029], [-4.079, 0.803, 17.038], [-12.768, 0.814, 17.12], [-6.81, 4.007, 17.011], [-2.448, 4.012, 17.134], [-11.129, 3.972, 17.109], [-4.754, 3.037, 17.269], [-0.411, 3.026, 17.312], [-9.018, 3.055, 17.222], [-6.184, 6.239, 17.231], [-1.81, 6.225, 17.241], [-10.423, 6.209, 17.257], [-8.213, 5.315, 18.387], [-3.939, 5.285, 18.353], [-12.374, 5.377, 18.468], [-6.98, 2.11, 18.388], [-2.805, 2.119, 18.492], [-11.359, 2.084, 18.368], [-14.25, 2.609, 20.618], [-11.027, 2.626, 20.848], [-8.161, 3.208, 20.336], [-17.797, 3.01, 20.117], [-13.638, 5.345, 20.664], [-10.272, 6.057, 20.282], [-6.591, 6.251, 20.14], [-16.42, 6.237, 20.591], [-15.64, 3.782, 22.696], [-12.134, 4.405, 23.005], [-8.887, 4.161, 22.721], [-5.639, 4.012, 22.422], [-15.639, 0.836, 22.952], [-12.18, 1.011, 22.91], [-8.926, 0.649, 22.446], [-5.912, 0.931, 22.487], [-13.906, 2.533, 25.311], [-10.646, 2.533, 25.311], [-7.386, 2.533, 25.311], [-17.166, 2.533, 25.311], [-13.906, 5.715, 25.311], [-10.646, 5.715, 25.311], [-7.386, 5.715, 25.311], [-17.166, 5.715, 25.311], [-15.536, 4.124, 27.621], [-12.276, 4.124, 27.621], [-9.016, 4.124, 27.621], [-5.755, 4.124, 27.621], [-15.536, 0.942, 27.621], [-12.276, 0.942, 27.621], [-9.016, 0.942, 27.621], [-5.755, 0.942, 27.621]]}, "structure_relaxed_by_DFT": {"cell_angstrom": [[0.0, 6.364, 0.0], [-13.041, 0.0, 0.0], [0.0, 0.0, 33.121]], "elements": ["F", "F", "F", "F", "F", "F", "Y", "Y", "Y", "Y", "Y", "Y", "F", "F", "F", "F", "F", "F", "F", "F", "F", "F", "F", "F", "F", "F", "F", "F", "F", "F", "Y", "Y", "Y", "Y", "Y", "Y", "F", "F", "F", "F", "F", "F", "F", "F", "F", "F", "F", "F", "F", "F", "F", "F", "F", "F", "Y", "Y", "Y", "Y", "Y", "Y", "F", "F", "F", "F", "F", "F", "F", "F", "F", "F", "F", "F", "F", "F", "F", "F", "F", "F", "Y", "Y", "Y", "Y", "Y", "Y", "F", "F", "F", "F", "F", "F", "F", "F", "F", "F", "F", "F", "Ce", "Ce", "Ce", "Ce", "Ce", "Ce", "Ce", "Ce", "Ce", "Ce", "Ce", "Ce", "Ce", "Ce", "Ce", "Ce", "Ce", "Ce", "Ce", "Ce", "Ce", "Ce", "Ce", "Ce", "Ce", "Ce", "Ce", "Ce", "Ce", "Ce", "Ce", "Ce"], "positions_angstrom": [[-4.954, 1.011, 5.5], [-0.607, 1.011, 5.5], [-9.301, 1.011, 5.5], [-5.917, 4.194, 5.5], [-1.57, 4.194, 5.5], [-10.264, 4.194, 5.5], [-4.697, 5.563, 6.757], [-0.35, 5.563, 6.757], [-9.043, 5.563, 6.757], [-6.174, 2.38, 6.757], [-1.827, 2.38, 6.757], [-10.521, 2.38, 6.757], [-8.242, 3.318, 6.714], [-3.895, 3.318, 6.714], [-12.589, 3.318, 6.714], [-6.976, 0.136, 6.714], [-2.629, 0.136, 6.714], [-11.323, 0.136, 6.714], [-5.964, 4.236, 8.074], [-1.617, 4.236, 8.074], [-10.311, 4.236, 8.074], [-4.906, 1.054, 8.074], [-0.559, 1.054, 8.074], [-9.253, 1.054, 8.074], [-7.05, 2.139, 8.891], [-2.703, 2.139, 8.891], [-11.397, 2.139, 8.891], [-8.167, 5.321, 8.892], [-3.82, 5.321, 8.892], [-12.514, 5.321, 8.892], [-8.412, 0.831, 10.19], [-4.065, 0.831, 10.19], [-12.759, 0.831, 10.19], [-6.803, 4.013, 10.19], [-2.457, 4.013, 10.19], [-11.15, 4.013, 10.19], [-4.725, 3.042, 10.198], [-0.378, 3.042, 10.198], [-9.072, 3.042, 10.198], [-6.144, 6.225, 10.198], [-1.797, 6.225, 10.198], [-10.491, 6.225, 10.198], [-8.18, 5.308, 11.468], [-3.833, 5.308, 11.468], [-12.527, 5.308, 11.468], [-7.034, 2.126, 11.468], [-2.687, 2.126, 11.468], [-11.381, 2.126, 11.468], [-4.862, 1.048, 12.338], [-0.518, 1.058, 12.336], [-9.201, 1.058, 12.338], [-6.012, 4.231, 12.339], [-1.672, 4.241, 12.339], [-10.354, 4.239, 12.333], [-4.624, 5.516, 13.608], [-0.28, 5.535, 13.605], [-8.974, 5.533, 13.612], [-6.256, 2.334, 13.609], [-1.907, 2.351, 13.615], [-10.601, 2.352, 13.605], [-8.317, 3.32, 13.62], [-3.981, 3.305, 13.606], [-12.672, 3.321, 13.598], [-6.9, 0.124, 13.606], [-2.563, 0.138, 13.618], [-11.249, 0.138, 13.598], [-6.0, 4.21, 14.905], [-1.641, 4.233, 14.902], [-10.341, 4.236, 14.897], [-4.885, 1.028, 14.903], [-0.55, 1.053, 14.902], [-9.242, 1.053, 14.899], [-7.04, 2.08, 15.756], [-2.734, 2.162, 15.767], [-11.416, 2.116, 15.718], [-8.162, 5.343, 15.761], [-3.847, 5.259, 15.75], [-12.518, 5.304, 15.725], [-8.477, 0.839, 17.047], [-4.066, 0.798, 17.015], [-12.771, 0.802, 17.04], [-6.836, 3.985, 17.016], [-2.417, 4.02, 17.054], [-11.171, 3.983, 17.031], [-4.778, 3.008, 17.199], [-0.403, 3.007, 17.103], [-9.055, 3.08, 17.015], [-6.135, 6.2, 17.178], [-1.841, 6.26, 17.021], [-10.487, 6.185, 17.105], [-8.169, 5.336, 18.354], [-3.86, 5.252, 18.281], [-12.576, 5.288, 18.223], [-7.059, 2.078, 18.301], [-2.735, 2.148, 18.357], [-11.348, 2.096, 18.203], [-14.025, 2.646, 20.611], [-10.59, 2.204, 20.563], [-7.926, 3.008, 20.458], [-17.45, 2.996, 20.153], [-13.451, 5.37, 20.564], [-10.011, 5.837, 20.581], [-6.573, 6.193, 20.187], [-16.099, 6.19, 20.446], [-15.196, 4.064, 22.956], [-11.82, 4.134, 22.967], [-8.462, 4.297, 22.699], [-5.167, 4.022, 22.49], [-15.625, 1.096, 22.714], [-12.255, 0.945, 22.945], [-8.88, 0.894, 22.955], [-5.844, 0.844, 22.532], [-13.681, 2.557, 25.198], [-10.421, 2.557, 25.198], [-7.161, 2.557, 25.198], [-16.941, 2.557, 25.198], [-13.681, 5.739, 25.198], [-10.421, 5.739, 25.198], [-7.161, 5.739, 25.198], [-16.941, 5.739, 25.198], [-15.311, 4.148, 27.509], [-12.051, 4.148, 27.509], [-8.791, 4.148, 27.509], [-5.531, 4.148, 27.509], [-15.311, 0.966, 27.509], [-12.051, 0.966, 27.509], [-8.791, 0.966, 27.509], [-5.531, 0.966, 27.509]]}, "notes_on_the_results": {"warnings": ["The first layer's atoms have moved sideways against one another by 0.6 Å in rms, so that layer has turned or rearranged under the rest of the film, and the results are for that structure. In PET-MAD this placing takes 0.85 J/m² to part, against a median of 0.83 for all 16."]}, "run_times": ["search of a film's placings with PET-MAD (128 atoms): 120 s on 16 vCPUs (AMD EPYC).", "r²SCAN+rVV10 relaxation of a slab, 10 runs (32 to 128 atoms): 289 to 6,152 s each on 16 vCPUs (AMD EPYC, Intel Xeon).", "r²SCAN+rVV10 relaxation of a slab, 2 runs (96 atoms): 69 to 261 s each on 16 vCPUs (AMD EPYC).", "r²SCAN+rVV10 levels of a slab (128 atoms): 1,572 s on 16 vCPUs (AMD EPYC)."]}